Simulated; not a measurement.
{"formula": "CaBi2Te4", "space_group": "R-3m", "property": "infrared spectrum", "method": {"name": "r²SCAN+rVV10, from the harmonic vibrations at Γ and the Born charges, with the response to a field in r²SCAN", "program": "dft", "known_error": "In our tests of r²SCAN on 200 measured infrared and Raman lines of 41 crystals, half of the frequencies were within 1.6% and nine in ten within 7%, soft ones worst, but no intensity was compared with a measurement."}, "notes": ["By symmetry, the optical modes are 3A1g + 3Eg, seen in Raman spectra alone; and 3A2u + 3Eu, seen in infrared spectra alone.", "Only a few kinds of bond are examined in naming a mode's motion, so it may also stretch others.", "The lines are at their harmonic, transverse frequencies. Stability away from Γ wasn't calculated. Intensities are areas, averaged over directions and for a mole of the formula as it's written. A relative one has the largest as 100, and is null where symmetry forbids the line. Brackets give the direction of the field that is absorbed. Only the main shares of the kinetic energy are given.", "The remaining notes are on the crystal's structure and ground state.", "Without spin–orbit coupling, the gap in r²SCAN+rVV10 of a compound of Pb, Bi or Po can be far wider than the real one, as it is in PbTe and Bi₂Te₃.", "With spin–orbit coupling a gap in r²SCAN+rVV10 is usually too narrow, so it needn't be nearer the real one than the gap without."], "caution": "Some of these results are doubtful; see the notes after them.", "values": {"infrared_active_lines": 6, "strongest_line_cm-1": 55, "its_intensity_km_per_mol": 675, "total_intensity_km_per_mol": 2402, "highest_polar_longitudinal_frequency_cm-1": 221, "lines": [{"frequency_cm-1": 27, "symmetry": "Eg", "relative_intensity": null, "raman_active": true, "kinetic_energy": "Bi 69%, Te 31%"}, {"frequency_cm-1": 44, "symmetry": "A1g", "relative_intensity": null, "raman_active": true, "kinetic_energy": "Bi 52%, Te 48%"}, {"frequency_cm-1": 55, "symmetry": "Eu (⊥ c)", "relative_intensity": 100, "raman_active": false, "kinetic_energy": "Te 54%, Bi 37%", "motion": "stretches Bi–Te"}, {"frequency_cm-1": 82, "symmetry": "Eg", "relative_intensity": null, "raman_active": true, "kinetic_energy": "Te 85%", "motion": "stretches Bi–Te"}, {"frequency_cm-1": 90, "symmetry": "A2u (∥ c)", "relative_intensity": 11, "raman_active": false, "kinetic_energy": "Te 84%", "motion": "stretches Bi–Te"}, {"frequency_cm-1": 102, "symmetry": "Eu (⊥ c)", "relative_intensity": 95, "raman_active": false, "kinetic_energy": "Te 77%, Bi 19%", "motion": "stretches Bi–Te"}, {"frequency_cm-1": 109, "symmetry": "Eg", "relative_intensity": null, "raman_active": true, "kinetic_energy": "Te 84%, Bi 16%", "motion": "stretches Bi–Te"}, {"frequency_cm-1": 118, "symmetry": "A1g", "relative_intensity": null, "raman_active": true, "kinetic_energy": "Te 100%"}, {"frequency_cm-1": 142, "symmetry": "A2u (∥ c)", "relative_intensity": 17, "raman_active": false, "kinetic_energy": "Te 55%, Bi 43%", "motion": "stretches Bi–Te"}, {"frequency_cm-1": 149, "symmetry": "A1g", "relative_intensity": null, "raman_active": true, "kinetic_energy": "Te 53%, Bi 47%", "motion": "stretches Bi–Te"}, {"frequency_cm-1": 160, "symmetry": "Eu (⊥ c)", "relative_intensity": 73, "raman_active": false, "kinetic_energy": "Ca 84%, Te 16%", "motion": "stretches Ca–Te"}, {"frequency_cm-1": 200, "symmetry": "A2u (∥ c)", "relative_intensity": 61, "raman_active": false, "kinetic_energy": "Ca 90%", "motion": "stretches Ca–Te"}]}, "structure": {"cell": {"a": 4.423, "c": 42.693}, "sites": [["Ca", "3a", 0, 0, 0], ["Bi", "6c", 0, 0, 0.4251], ["Te", "6c", 0, 0, 0.1311], ["Te", "6c", 0, 0, 0.2898]], "relaxed_in": "r²SCAN+rVV10", "starting_structure": "a calculated one, made by putting other elements into a structure from the Materials Project or the Crystallography Open Database and relaxing it with the learned potential PET-OMat"}, "ground_state": {"method": "r²SCAN+rVV10", "program": "dft", "energy_above_hull_meV_per_atom": 23, "magnetic_order": "none"}, "notes_on_the_results": {"notes": ["The second strongest line, at 102 cm⁻¹, is 95% as strong as the strongest, so a small error could make them change places.", "The Born charges, as means over directions and each element's atoms, are 2.90 for Ca, 4.80 for Bi and −3.12 for Te. A line's dipole needn't follow from the mean Born charges, since their principal values run from 2.47 to 3.77 for Ca, from 2.24 to 6.07 for Bi and from −4.04 to −0.56 for Te.", "Spin–orbit coupling closes the gap in r²SCAN+rVV10, so these values, which leave it out, may be far off."]}, "run_times": {"this_property": ["r²SCAN+rVV10 finite-difference Γ-point phonons with their ground state (7 atoms, 98 k-points): 67 s on 4 vCPUs (AMD EPYC 9R45).", "r²SCAN DFPT permittivity and Born charges with their ground state (7 atoms, 98 k-points, 392-point k-mesh for the density and further k-points of its own for the field's response): 2.1 min on 4 vCPUs (AMD EPYC 9R45).", "Together these used 13 vCPU-minutes."]}}